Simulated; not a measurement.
{"formula": "MgZrO3", "space_group": "R3c", "property": "spin–orbit splittings at the band edges", "method": {"name": "r²SCAN with spin–orbit coupling", "program": "dft", "known_error": "In our tests on 11 semiconductors with no atom heavier than tellurium, r²SCAN's split-off energies were typically 5% under the measured ones (in Carrier and Wei, arXiv:cond-mat/0403409), while its gaps are usually too narrow, and its spin splittings have had only one test against measurement (Sakano et al., arXiv:1205.3005)."}, "notes": ["The bands, and so the gap, were made self-consistent with spin–orbit coupling, with no atom moved.", "Coordinates of k are in the reciprocal axes of the conventional cell.", "The remaining notes are on the crystal's structure and ground state.", "The gap in r²SCAN is typically 20 to 30% too narrow, by our tests."], "caution": "The crystal's structure or ground state is in some doubt; see the notes after the results.", "values": {"r²SCAN_gap_without_the_coupling_eV": 5.31, "r²SCAN_gap_with_the_coupling_eV": 5.29, "valence_top_at": "near k = (0.3, 0.29, 0.01)", "conduction_bottom_at": "near k = (0.33, 0.31, 0.03)", "valence_spin_splitting_meV": 13, "conduction_spin_splitting_meV": 23}, "structure": {"cell": {"a": 5.288, "c": 14.237}, "sites": [["Mg", "6a", 0, 0, 0], ["Zr", "6a", 0, 0, 0.2119], ["O", "18b", 0.0326, 0.3642, 0.2724]], "relaxed_in": "r²SCAN", "starting_structure": "a calculated one from the Alexandria database"}, "ground_state": {"method": "r²SCAN", "program": "dft", "energy_above_hull_meV_per_atom": 48, "magnetic_order": "none"}, "notes_on_the_results": {"notes": ["Without the coupling, neither edge is a threefold level that lies clear of the other bands, so no split-off energy is given.", "Spins at the valence edge: the band's two branches lie 13 meV apart. The edge is a valley away from the k-points at which time reversal makes them meet, so it has no linear coefficient. Of such points the band comes nearest to the edge at the zone-boundary point k = (0.5, 0, 0.5), 25 meV lower, near which its branches part by 2αk, with α of 0.22 eV Å roughly along [2 1 0] and next to nothing across it.", "Spins at the conduction edge: the band's two branches lie 23 meV apart. The edge is a valley away from the k-points at which time reversal makes them meet, so it has no linear coefficient.", "The remaining notes are on the crystal's structure and ground state.", "Learned potentials relaxed some other structures of this formula and put them higher, and DFT didn't calculate them, so one may still be lower."]}, "run_times": {"this_property": ["r²SCAN+SOC single point with band energies (10 atoms, 108 k-points, with a search for the band edges over many further k-points): 14 s on 16 vCPUs (AMD EPYC)."]}}